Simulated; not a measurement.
{"formula": "YSF", "space_group": "R-3m", "property": "phonon spectrum", "method": {"name": "harmonic phonons by finite displacements in r²SCAN", "program": "The DFT code for the forces and phonopy 4.13 for the interpolation, with our own scripts for the force constants and sums", "known_error": "In our tests of r²SCAN on insulators without moments, the highest optical frequency at Γ, without any longitudinal shift, was typically 1.3% from the measured one (91 crystals) and the entropy at 298 K 1.2% (62), with nine in ten within about 6 and 4%, but one soft polar mode was 30% too low."}, "notes": ["The force constants are from frozen waves at 8 distinct wavevectors, on a superlattice that is at least 15 Å across.", "The LO–TO splitting is from Born charges and ε∞ found by perturbation theory with r²SCAN.", "The sums over the modes are given whether or not the crystal survives to each temperature, and leave out anharmonicity and thermal expansion.", "An instability between the calculated wavevectors could be missed, as could a weak one to a uniform strain.", "The Debye temperature is that of a Debye spectrum with the same mean frequency, and can lie far from the usual one, which rests on the sound waves.", "The dispersion's lines are in the reciprocal axes of the conventional cell, and run from Γ up to the wave that doubles the primitive cell. A point with * is interpolated, which is least sure for the lowest branches, and can make a real mode imaginary. At ζ = 0 the longitudinal modes have their shift for that direction.", "Wavevectors q are in the reciprocal axes of the conventional cell.", "The remaining notes are on the crystal's structure and ground state.", "The gap in r²SCAN is typically 20 to 30% too narrow, by our tests."], "caution": "The crystal's structure or ground state is in some doubt; see the notes after the results.", "structure": {"cell": {"a": 3.998, "c": 25.362}, "sites": [["Y", "3a", 0, 0, 0], ["Y", "3b", 0, 0, 0.5], ["S", "6c", 0, 0, 0.1088], ["F", "6c", 0, 0, 0.3198]], "relaxed_in": "r²SCAN", "starting_structure": "a calculated one from the Open Quantum Materials Database"}, "values": {"has_imaginary_modes": false, "highest_frequency_cm-1": 486, "optical_frequencies_at_gamma_cm-1": [55, 55, 163, 171, 204, 204, 212, 212, 224, 227, 227, 311, 336, 444, 444], "frequencies_at_zone_boundary_cm-1": {"q = (0, 0, 3/2)": [41, 41, 41, 41, 108, 124, 171, 207, 207, 207, 207, 228, 228, 283, 358, 372, 444, 444], "q = (0, 1/2, 1)": [68, 99, 106, 120, 133, 179, 205, 216, 218, 230, 230, 257, 259, 276, 295, 323, 432, 450], "q = (1/2, 0, 1/2)": [85, 99, 99, 120, 153, 173, 200, 209, 212, 230, 243, 245, 253, 288, 295, 322, 432, 452]}, "dispersion_cm-1": {"(ζ, 0, 0)": {"ζ = 0": [0, 0, 0, 55, 56, 163, 171, 204, 212, 212, 223, 224, 227, 311, 336, 365, 444, 444], "ζ = 3/8*": [71, 91, 109, 111, 136, 179, 200, 207, 215, 227, 229, 238, 260, 289, 297, 337, 434, 449], "ζ = 3/4": [76, 81, 88, 108, 119, 143, 189, 207, 211, 212, 228, 229, 275, 285, 319, 364, 438, 439], "ζ = 9/8*": [46, 59, 66, 77, 96, 139, 162, 206, 210, 210, 217, 228, 257, 289, 346, 366, 440, 442], "ζ = 3/2": [68, 99, 106, 120, 133, 179, 205, 216, 218, 230, 230, 257, 259, 276, 295, 323, 432, 450]}, "(ζ, ζ, 0)": {"ζ = 0": [0, 0, 0, 55, 56, 163, 171, 204, 212, 212, 223, 224, 227, 311, 336, 365, 444, 444], "ζ = 1/6*": [60, 88, 102, 116, 141, 141, 195, 206, 214, 218, 223, 234, 277, 278, 305, 368, 411, 460], "ζ = 1/4": [78, 107, 131, 140, 155, 176, 182, 192, 214, 223, 235, 237, 269, 275, 293, 353, 385, 479], "ζ = 1/3*": [84, 115, 144, 145, 163, 169, 185, 202, 204, 223, 237, 238, 261, 278, 287, 361, 361, 486], "ζ = 1/2": [68, 99, 106, 120, 133, 179, 205, 216, 218, 230, 230, 257, 259, 276, 295, 323, 432, 450]}, "(0, 0, ζ)": {"ζ = 0": [0, 0, 0, 55, 55, 163, 171, 204, 204, 212, 212, 227, 227, 299, 336, 381, 444, 444], "ζ = 3/8*": [13, 13, 32, 54, 54, 160, 171, 204, 204, 211, 211, 227, 227, 296, 340, 380, 444, 444], "ζ = 3/4*": [24, 24, 51, 51, 63, 151, 171, 204, 204, 210, 210, 228, 228, 290, 347, 378, 444, 444], "ζ = 9/8*": [34, 34, 47, 47, 90, 137, 171, 205, 205, 209, 209, 228, 228, 285, 355, 374, 444, 444], "ζ = 3/2": [41, 41, 41, 41, 108, 124, 171, 207, 207, 207, 207, 228, 228, 283, 358, 372, 444, 444]}}, "density_of_states": {"bin_width_cm-1": 25, "percent_of_modes": [0, 1, 3, 8, 9, 7, 4, 6, 18, 10, 5, 9, 2, 3, 3, 1, 2, 4, 3, 1]}, "mean_frequency_cm-1": 225, "mean_frequency_by_element_cm-1": {"Y": 158, "S": 234, "F": 283}, "debye_temperature_of_the_mean_frequency_K": 432, "widest_gap_cm-1": 0, "zero_point_energy_meV_per_atom": 41.9, "vibrational_free_energy_meV_per_atom": {"50 K": 42, "100 K": 39, "200 K": 25, "298 K": 1, "600 K": -113, "1000 K": -323}, "vibrational_entropy_J_per_K_mol_atoms": {"50 K": 2.1, "100 K": 7.7, "200 K": 19.0, "298 K": 27.4, "600 K": 43.8, "1000 K": 56.3}, "isochoric_heat_capacity_J_per_K_mol_atoms": {"50 K": 4.6, "100 K": 12.2, "200 K": 19.8, "298 K": 22.3, "600 K": 24.2, "1000 K": 24.7}, "isochoric_specific_heat_at_298_K_J_per_g_K": 0.478, "mean_on_site_force_constant_N_per_m": {"Y": 159, "S": 112, "F": 108}, "rms_displacement_along_one_axis_at_298_K_Å": {"Y": 0.084, "S": 0.09, "F": 0.11}, "rms_displacement_along_one_axis_at_0_K_Å": {"Y": 0.039, "S": 0.051, "F": 0.064}, "rms_displacement_by_axis_at_298_K_Å": {"Y": {"c": 0.093, "perpendicular to c": 0.08}, "S": {"c": 0.081, "perpendicular to c": 0.095}, "F": {"c": 0.141, "perpendicular to c": 0.091}}}, "ground_state": {"method": "r²SCAN", "program": "dft", "energy_above_hull_meV_per_atom": 32, "magnetic_order": "none"}, "notes_on_the_results": {"notes": ["The optical frequencies at Γ are without the shift of the longitudinal modes, which takes none above the highest.", "The zone's boundary is listed only where a wave doubles the cell. The softest mode there has 63% of its kinetic energy on Y and 37% on S, and moves the atoms mostly perpendicular to c. Y moves furthest.", "The spectrum has no gap wider than 6 cm⁻¹.", "The remaining notes are on the crystal's structure and ground state.", "The crystal lies 32 meV per atom above another structure of this formula, one from the Materials Project in space group P4/nmm."]}, "run_times": {"this_property": ["r²SCAN single point, 9 runs (6 atoms, 256 k-points): 9 to 23 s each on 4 vCPUs (Intel Xeon), summing to 3.0 min.", "r²SCAN single point, 39 runs: from 11 s (12 atoms, 128 k-points) to 80 s (24 atoms, 64 k-points) on 16 vCPUs (Intel Xeon), summing to 15 min.", "r²SCAN DFPT permittivity and Born charges with their ground state (6 atoms, 100 k-points, further k-points of its own for the field's response): 21 s on 4 vCPUs (Intel Xeon).", "phonopy, phonon spectrum and thermal properties from given force constants (6 atoms): 2 s on 4 vCPUs (Intel Xeon).", "phonopy, phonon density of states from given force constants (6 atoms): 2 s on 4 vCPUs (Intel Xeon).", "phonopy, phonon dispersion from given force constants (6 atoms): 1 s on 4 vCPUs (Intel Xeon).", "Together these used 4.2 vCPU-hours."]}}